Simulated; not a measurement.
{"formula": "Ga4BiAs3", "space_group": "P-43m", "property": "optical response and colour of a metal", "method": {"name": "r²SCAN+rVV10", "program": "dft", "known_error": "In our tests on 21 metals, its reflectance near 633 nm missed the measured one by 4 percentage points in the median, but by 19 to 28 in copper, TiN and AuAl₂, and in an earlier test by 38 in VN."}, "notes": ["The spectrum is that of independent particles, without local fields or spin–orbit coupling. The free electrons' damping isn't calculated, but taken as 0.1 eV. The transitions between bands are smeared by 0.1 eV, and their lifetimes, which would smooth peaks and dips, are left out.", "A reflectance is a flat surface's at normal incidence, and the colour is that of its mirror reflection in daylight. They and ε are means over polarisations. The film is free-standing and has that mean ε, and the sunlight is AM1.5G. The sphere is far smaller than the wavelength, and a value for a range is a mean over photon energy."], "caution": "Some of these results are doubtful; see the notes after them.", "values": {"unscreened_plasma_energy_of_free_electrons_eV": null, "lowest_plasmon_eV": null, "interband_onset_eV": null, "reflectance_percent": {"450 nm": 40, "550 nm": 39, "633 nm": 40, "650 nm": 41}, "permittivity_at_633_nm": {"ε1": 15, "ε2": 10}, "interband_ε2": {"0.5 eV": 2.4, "0.75 eV": 2.2, "1 eV": 2.0, "1.25 eV": 2.3, "1.5 eV": 4.5, "2 eV": 10, "3 eV": 12, "5 eV": 12}, "colour_CIELAB": {"L*": 69, "a*": 1, "b*": -1, "C*": 1}, "sunlight_absorbed_by_an_opaque_piece_percent": 61, "daylight_through_a_10_nm_film_percent": 35, "absorption_of_a_small_sphere_in_water_um2_per_um3": {"400 to 700 nm": 6.9, "700 to 1350 nm": 1.2}, "mean_interband_ε2_from_800_to_2500_nm": 2.5}, "structure": {"cell": {"a": 5.815}, "sites": [["Ga", "4e", 0.2615, 0.2615, 0.2615], ["Bi", "1a", 0, 0, 0], ["As", "3c", 0, 0.5, 0.5]], "relaxed_in": "r²SCAN+rVV10", "starting_structure": "a calculated one from the Materials Project"}, "ground_state": {"method": "r²SCAN+rVV10", "program": "dft", "energy_above_hull_meV_per_atom": 57, "magnetic_order": "none"}, "notes_on_the_results": {"notes": ["In this method it is a semimetal, whose few free carriers depend on how the Fermi level is smeared. Their plasma energy comes out about 0.2 eV, which is too rough to count as a value, and the plasmon gets none either.", "Up to 8 eV, the mean ε₂ of the transitions between bands has a local peak of 23 at 4.0 eV. It is already over 1 at 0.3 eV, the lowest energy that is looked at, so no onset is given.", "The absorption of a small sphere of it in water has no strong, clear peak between 0.5 and 5 eV, but rises to 43 μm² per μm³ by 5 eV. The sphere's plasmon needs ε₁ near −3.5 and a small ε₂.", "The remaining notes are on the crystal's structure and ground state.", "The ground state's bands, in r²SCAN+rVV10, touch or overlap only slightly, and that functional can close a real gap."]}, "run_times": {"this_property": ["r²SCAN+rVV10 single point with independent-particle optics (8 atoms, 500 k-points, 55 empty bands): 5.2 min on 4 vCPUs (AMD EPYC)."]}}